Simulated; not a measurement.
{"formula": "BiB3O6", "space_group": "C2", "property": "relaxed structure and ground state", "method": {"name": "revPBE+D3", "program": "dft", "in_general": "The crystal is relaxed with density functional theory in a plane-wave PAW code, using revPBE+D3, with spin. That is revPBE, a GGA functional, with the D3(BJ) correction for dispersion forces. DFT starts from a learned potential's guess (PET-MAD or PET-OMat) where that lies near the starting structure, and from the starting structure too where the guess goes far. A few collinear magnetic orders are tried wherever a moment survives, and the relaxation keeps the starting symmetry unless such an order lowers it. All this is at 0 K, for perfectly ordered crystals, without zero-point energy, spin–orbit coupling or a Hubbard U.", "caveats": ["Spin–orbit coupling, which is left out, may narrow this gap. In our tests on 266 insulators with bismuth, pooled over methods from PBE and r²SCAN to hybrids and G₀W₀, it took 0.45 eV off the gap in the median, and up to 1.7."]}, "values": {"volume_Å3_per_atom": 11.2, "density_g_per_cm3": 5.0, "formation_energy_eV_per_atom": -2.068, "band_gap_eV": 3.85, "least_direct_gap_eV": 4.22, "magnetic_order": "none"}, "structure": {"cell": {"a": 7.262, "b": 4.881, "c": 6.536, "beta": 104.88}, "sites": [["Bi", "2a", 0, 0, 0], ["B", "2b", 0, 0.6835, 0.5], ["B", "4c", 0.2481, 0.5372, 0.3056], ["O", "4c", 0.0925, 0.8676, 0.6824], ["O", "4c", 0.1421, 0.5083, 0.4467], ["O", "4c", 0.2102, 0.6935, 0.1243]], "relaxed_in": "revPBE+D3", "starting_structure": "a measured one from the Crystallography Open Database", "before_relaxation": {"space_group": "C2", "cell": {"a": 7.116, "b": 4.993, "c": 6.508, "beta": 105.62}, "sites": [["Bi", "2a", 0, 0, 0], ["B", "2b", 0, 0.709, 0.5], ["B", "4c", 0.248, 0.556, 0.306], ["O", "4c", 0.092, 0.885, 0.684], ["O", "4c", 0.146, 0.541, 0.451], ["O", "4c", 0.208, 0.706, 0.124]]}}, "measured": ["Measured at an unlisted temperature: a = 7.116 Å, b = 4.993 Å, c = 6.508 Å and β = 105.62° (Acta Crystallographica C 40, 343, 1984; COD 2018871). The relaxed volume is 0.6% larger. In the measured cell, the relaxed fractional coordinates put every atom within 0.10 Å of its measured place."], "notes_on_the_results": {"notes": ["Relaxed BiB₃O₆: space group C2, 10 atoms in the primitive cell, 11.20 Å³ per atom, 5.00 g/cm³", "Neighbours: Bi has 6 O (2 at 2.14, 2 at 2.43 and 2 at 2.62 Å, the nearest two 91° apart). B1 has 4 O (2 at 1.45 and 2 at 1.51 Å). B2 has 3 O (1 at 1.35, 1 at 1.38 and 1 at 1.41 Å). O1 has 2 B at 1.41 and 1.51 Å (126° apart) and 1 Bi at 2.43 Å. O2 has 2 B at 1.35 and 1.45 Å (132° apart). O3 has 1 B at 1.38 Å and 2 Bi at 2.14 and 2.62 Å.", "Formation energy: −2.068 eV per atom, from rhombohedral Bi (space group R-3m), α-rhombohedral B (space group R-3m) and O₂ molecules.", "Magnetism: no moments survive from a start with parallel spins.", "Band gap (revPBE+D3): 3.85 eV, indirect, from the zone-boundary point k = (1, 0, −0.5) to the zone-boundary point k = (0, 0, 0.5). The least direct gap is 4.22 eV, at the zone-boundary point k = (0, 0, 0.5). Spin–orbit coupling, which is left out, may narrow this gap. In our tests on 266 insulators with bismuth, pooled over methods from PBE and r²SCAN to hybrids and G₀W₀, it took 0.45 eV off the gap in the median, and up to 1.7. Here k is in the reciprocal axes of the conventional cell."]}, "run_times": {"this_calculation": ["revPBE+D3 single point, 2 runs (10 atoms): 9 s (384 k-points) and 12 s (96 k-points, spin-polarised) on 4 vCPUs (AMD EPYC).", "revPBE+D3 relaxation (10 atoms, 96 k-points, 13 steps): 44 s on 4 vCPUs (AMD EPYC).", "revPBE+D3 single point with band energies, 3 runs (10 atoms, 96 k-points): from 4 s (bands at 33 k-points) to 12 s (bands at 163 k-points) on 4 vCPUs, summing to 27 s.", "s-dftd3, D3 dispersion energies at several volumes (10 atoms): 2 s on 4 vCPUs (AMD EPYC).", "Together these used 6.3 vCPU-minutes."]}}